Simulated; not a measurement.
{"formula": "AgSnO(PO4)", "space_group": "C2/c", "property": "point defect", "of": {"defect": "C on O's site", "site": ["O", "8f", 0.1779, 0.4233, 0.9006]}, "method": {"name": "HSE06 supercell at one k-point, with the atoms held where r²SCAN left them after a search in PBEsol, and corrected for its size", "program": "VASP 6.6.1, with our DFT code for the band gap and the permittivities, and pydefect 0.10.1 for the correction"}, "notes": ["Each charge's spin was chosen at a k-point that splits degenerate levels, and in PBEsol unless another came close there, so a higher one may be the true one. Only the nearest neighbours are listed, so longer bonds may be left out.", "The remaining notes are on the crystal's structure and ground state.", "r²SCAN puts Cu's and Ag's filled d levels too high, so such a compound's gap is typically 0.8 to 1.5 eV too narrow, and can close."], "caution": "Some of these results are doubtful; see the notes after them.", "values": {"host_band_gap_eV": 3.19, "stable_charges": [2, 1, 0, -1, -2], "transition_levels": [{"charges": "+2/+1", "above_valence_band_eV": 0.52, "below_conduction_band_eV": 2.68}, {"charges": "+1/0", "above_valence_band_eV": 0.54, "below_conduction_band_eV": 2.65}, {"charges": "0/-1", "above_valence_band_eV": 1.95, "below_conduction_band_eV": 1.24}, {"charges": "-1/-2", "above_valence_band_eV": 2.84, "below_conduction_band_eV": 0.35}]}, "structure": {"cell": {"a": 6.944, "b": 8.795, "c": 7.253, "beta": 116.1}, "sites": [["Ag", "4e", 0, 0.3363, 0.25], ["Sn", "4a", 0, 0, 0], ["P", "4e", 0, 0.6818, 0.25], ["O", "4e", 0, 0.0827, 0.25], ["O", "8f", 0.0905, 0.2173, 0.6317], ["O", "8f", 0.1779, 0.4233, 0.9006]], "relaxed_in": "r²SCAN", "starting_structure": "a calculated one from the Alexandria database"}, "ground_state": {"method": "r²SCAN", "program": "our DFT code", "energy_above_hull_meV_per_atom": 30, "magnetic_order": "none"}, "notes_on_the_results": {"notes": ["Charges from +2 to −2 were calculated, in a supercell of 80 atoms whose images lie 10.3 Å apart. There, at one mean-value k-point, away from Γ, VASP relaxed 18 defect structures with PBEsol, and then, with r²SCAN, the best at each charge that the defect held. A relaxation stops, often at its first step in the second functional, once it is predicted to gain under 4 meV more in the first or 8 meV in the second, and that gain is counted. One that runs out of steps may have up to 50 meV left. The size correction (after Kumagai and Oba) uses a static permittivity of 8.1 to 11.5 by axis. Of three sites it is on the one that is lowest at a charge of −2, by 0.23 and 0.50 eV in PBEsol. Its other charges were started only there, and on another site its levels may differ.", "VASP then ran HSE06 on six of the defect's structures and on the perfect cell, with the atoms held. Those are the states that were stable in r²SCAN or might become so, and the hybrid hasn't tested any other charge. The valence-band top is the perfect cell's highest level, moved by r²SCAN's step from its k-point to the true top, and the gap of 3.2 eV is HSE06's by our DFT code. These values leave out spin–orbit coupling, which narrows the ground state's gap by 0.06 eV.", "As the Fermi level rises through the gap, the defect's charge goes from +2 to +1, then 0, then −1, then −2. (+2/+1) lies 0.52 eV above the valence-band top and 2.68 eV below the conduction-band bottom. (+1/0) lies 0.54 eV above the valence-band top and 2.65 eV below the conduction-band bottom. (0/−1) lies 1.95 eV above the valence-band top and 1.24 eV below the conduction-band bottom. (−1/−2) lies 2.84 eV above the valence-band top and 0.35 eV below the conduction-band bottom.", "Counting from the valence-band top, the study from r²SCAN's energies, in the same gap, has (+1/0) at 0.94 eV; (0/−1) at 2.02 eV; (−1/−2) at 2.94 eV.", "At a charge of −2, it has 1 P at 1.67 Å, 1 Sn at 2.08 Å and 2 Ag at 2.14 to 2.27 Å, where O had 1 P at 1.54 Å and 1 Sn at 2.13 Å, and lies 0.4 Å off the site, and one Ag atom has moved 0.8 Å towards the defect's site. At a charge of −1, with one unpaired electron and 60% of the atoms' spin on one C and one Ag, it has 1 P at 1.70 Å, 2 Ag at 2.11 to 2.29 Å and 1 Sn at 2.14 Å, where O had 1 P at 1.54 Å and 1 Sn at 2.13 Å, and lies 0.3 Å off the site, and one Ag atom has moved 0.9 Å towards the defect's site. At a charge of 0, with two unpaired electrons and 65% of the atoms' spin on one C and one Ag, it has 1 P at 1.74 Å, 2 Ag at 2.14 to 2.40 Å and 1 Sn at 2.21 Å, where O had 1 P at 1.54 Å and 1 Sn at 2.13 Å, and one Ag atom has moved 0.9 Å towards the defect's site. At a charge of +1, with one unpaired electron and 61% of the atoms' spin on one C and one Ag, it has 1 P at 1.77 Å, 2 Ag at 2.09 to 2.25 Å and 1 Sn at 2.32 Å, where O had 1 P at 1.54 Å and 1 Sn at 2.13 Å, and lies 0.3 Å off the site, and one Ag atom has moved 1.0 Å towards the defect's site. At a charge of +2, it has 1 O at 1.38 Å and 1 P at 1.74 Å, where O had 1 P at 1.54 Å and 1 Sn at 2.13 Å (of which 1 Sn is now 3.34 Å away), and lies 1.3 Å off the site.", "At a charge of −1, HSE06 leaves a force of 0.8 eV/Å, net of any in the perfect cell, on an atom, so that state might gain up to some tenths of an eV by relaxing.", "The charge +1 is stable by only 0.01 eV, which is within this method's error, so it may not be stable at all. In the study in r²SCAN, the last hole at a charge of +2 and +1 is bound hardly more deeply, if at all, than one that traps itself in the perfect crystal, which gains 0.87 eV with its self-interaction avoided. So it may belong or pass to the host, and those charges may not be stable. HSE06 often makes so wide a gap too narrow, by a few tenths of an eV or, in the widest, by over 2 eV, so levels may lie further from one edge or both than is given, and one just inside the true gap may be missed."], "on_the_method": {"known_error": "Only two deep acceptors' levels were checked, which were 0.06 and 0.13 eV deeper than measured."}}, "run_times": {"this_property": ["Our DFT code, r²SCAN single point (16 atoms, 48 k-points): 16 s on 4 vCPUs (Intel Xeon).", "Our DFT code, HSE06 single point with band energies (16 atoms, 48 k-points, bands at 2 k-points): 29 s on 16 vCPUs (AMD EPYC).", "Our DFT code, r²SCAN single point with band energies (16 atoms, 100 k-points, bands at 4 k-points): 20 s on 4 vCPUs (Intel Xeon).", "Our DFT code, r²SCAN DFPT Γ-point phonons, permittivity and Born charges with their ground state (16 atoms, 84 k-points, further k-points of its own for the field's response): 1.9 min on 16 vCPUs (Intel Xeon).", "pydefect, finite-size charge corrections, 31 runs: 2 to 6 s each on 4 vCPUs, summing to 87 s.", "Its runs, timed or not, include those on the perfect crystal, and the semilocal search for the defect's structures."]}}